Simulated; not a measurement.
{"formula": "CdO", "space_group": "P6_3mc", "property": "relaxed structure and formation energy", "method": {"name": "r²SCAN", "program": "dft", "known_error": "On oxides and halides in our tests, it missed measured formation enthalpies by 0.07 eV per atom and volumes by 1% on average. Its competing phases and elements may have used any of our builds. Put on one zero, their energies agreed within 0.13 meV per atom in nine of ten, but about one magnetic run in fifty ended in another state."}, "notes": ["DFT took every step of the relaxation. No distortion of lower symmetry was looked for, except any that an order of spins or orbitals brings, so the crystal may be unstable against one.", "The hull is built from a list of measured and predicted phases of these elements, in the same method. Most of those were relaxed by a learned potential and then loosely by DFT, which in a few left the potential's cell as it was.", "The formation energy is relative to hcp Cd and O₂ molecules.", "The relaxed crystal is itself among the listed phases, one from the Materials Project.", "The gap of an oxide of Zn, Cd, In or tetravalent Sn in r²SCAN is often half the real one."], "caution": "Some of these results are doubtful; see the notes after them.", "structure": {"cell": {"a": 3.651, "c": 5.63}, "sites": [["Cd", "2b", "1/3", "2/3", 0], ["O", "2b", "1/3", "2/3", 0.3943]], "relaxed_in": "r²SCAN", "before_relaxation": {"source": "a calculated one from the Alexandria database", "space_group": "P6_3mc", "cell": {"a": 3.685, "c": 5.815}, "sites": [["Cd", "2b", "1/3", "2/3", 0], ["O", "2b", "1/3", "2/3", 0.3865]]}}, "values": {"formation_energy_eV_per_atom": -1.179, "energy_above_hull_meV_per_atom": 78, "cohesive_energy_eV_per_atom": 3.13, "band_gap_eV": 0.18, "gap_is_direct": true, "least_direct_gap_eV": 0.18, "density_g_per_cm3": 6.56, "volume_Å3_per_atom": 16.25, "magnetic_order": "none", "dimensions_of_bonding": 3, "is_polar": true, "nearest_neighbours_Å": {"Cd–O": 2.19}, "neighbours": {"Cd": "4 O (3 at 2.19 and 1 at 2.22 Å) [CdO₄ tetrahedron, angles 106 to 113°]", "O": "4 Cd (3 at 2.19 and 1 at 2.22 Å)"}, "shortest_distances_of_other_pairs_Å": {"Cd–Cd": 3.52}, "lowest_mixture_of_other_formulas": [{"formula": "Cd4O3", "space_group": "R-3m", "share_of_atoms": 0.7, "formation_energy_eV_per_atom": -1.024, "structure_is_from": "Alexandria"}, {"formula": "CdO2", "space_group": "Pa-3", "share_of_atoms": 0.3, "formation_energy_eV_per_atom": -0.67, "structure_is_from": "the Materials Project"}], "energy_above_that_mixture_meV_per_atom": -261, "lower_form_from_a_second_start": {"space_group": "P6_3/mmc", "cell": {"a": 3.866, "c": 4.734}, "sites": [["Cd", "2c", "1/3", "2/3", 0.25], ["O", "2d", "1/3", "2/3", 0.75]]}}, "measured": ["Measured on CdO (phase not stated): band gap 0.84 eV (low-temperature data where available).", "Measured on CdO (rock salt, Fm-3m): cohesive energy 147.5 kcal/mol.", "Measured on CdO (rocksalt, Fm-3m): cohesive energy 3.2 eV per atom.", "Measured on CdO (Fm-3m): cohesive energy 3.198 eV per atom (atomization energy per formula unit).", "Measured on CdO (rock-salt, Fm-3m): density 8.15 g/cm³.", "Measured on CdO (cubic, Fm-3m): density 8150 kg/m³ (298 K).", "Measured on CdO (monteponite, Fm-3m): density 8.238 g/cm³ (calculated from X-ray cell).", "Measured on CdO (cubic, Fm-3m): formation enthalpy -258.4 kJ/mol, or -1.339 eV/atom (298 K).", "Measured on CdO (monteponite, Fm-3m): formation enthalpy -61.7 kcal/mol (298 K).", "Measured on CdO (NaCl structure, Fm-3m): formation enthalpy -61 kcal/mol.", "Measured on CdO (Fm-3m): optical gap 2.3 eV (direct).", "Measured on CdO (Fm-3m): optical gap 2.5 eV.", "Measured on CdO (Fm-3m): smallest direct gap 2.35 eV (295 K).", "Measured on CdO (Fm-3m): smallest direct gap 2.28 eV (100 K, thermoreflectance).", "Measured on CdO (Fm-3m): smallest direct gap 2.3 eV (approximate).", "Measured on CdO (Fm-3m): volume 12.95 Å³/atom (diffraction).", "Measured on CdO (Fm-3m): volume 12.94 Å³/atom (diffraction)."], "notes_on_the_results": {"notes": ["With a gap as narrow as this crystal's, r²SCAN can put the wrong valley lowest, as it does in Ge.", "Through its 4 O, Cd shares corners with 12 Cd (Cd–O–Cd 106 to 113°).", "Started from a learned potential's guess instead, DFT relaxes the crystal into another form, with space group P6_3/mmc and 15.32 Å³ per atom, which is 30 meV per atom lower.", "Neighbours in that form: Cd has 5 O (3 at 2.23 and 2 at 2.37 Å) [CdO₅ trigonal bipyramid]. O has 5 Cd (3 at 2.23 and 2 at 2.37 Å). The shortest Cd–Cd distance is 3.25 Å.", "The other values and the later notes are of the crystal, and not of that form.", "The crystal lies 78 meV per atom above another structure of this formula, a measured one (COD 9006671) in space group Fm-3m. That structure has a formation energy of −1.257 eV per atom and 13.0 Å³ per atom, and is listed with 2 atoms in its primitive cell. On its own mesh of k-points, that structure's gap is 0.1 eV in r²SCAN (a full calculation, which looks between those k-points, may find it up to 1 eV narrower, or closed).", "No moments survive from a start with parallel spins.", "The band gap is direct, at Γ."]}, "run_times": {"relaxation_and_ground_state": ["The learned potential PET-MAD, first guess at the structure, which DFT may not use (4 atoms): 11 s on 4 vCPUs (AMD EPYC).", "r²SCAN single point, 10 runs (4 atoms): from 4 s (294 k-points, light settings) to 6 s (245 k-points, spin-polarised, light settings) on 4 vCPUs (AMD EPYC), summing to 51 s.", "r²SCAN relaxation, 3 runs (4 atoms): from 5 s (144 k-points, 4 steps) to 10 s (384 k-points, 7 steps) on 4 vCPUs (AMD EPYC), summing to 22 s.", "r²SCAN single point with band energies, 2 runs (4 atoms, 486 k-points): 5 s (bands at 3 k-points) and 7 s (bands at 174 k-points) on 4 vCPUs (AMD EPYC).", "Together these used 6.4 vCPU-minutes."]}}